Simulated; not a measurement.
{"formula": "Sr2TmRuO6", "space_group": "P2_1/c", "property": "Bader charges", "method": {"name": "r²SCAN, with Bader's analysis of the density", "program": "our DFT code", "known_error": "In our tests on ten compounds of lanthanides with 4f in the core, our DFT code's charge on the lanthanide was 0.03 to 0.08 e higher than VASP's, and no other element's differed by more."}, "notes": ["A Bader charge is not an oxidation state: in a salt it's usually smaller, and in an alloy it also counts how the atoms share the space.", "Our own script averages the atoms' charges, and gives any maximum of the density on a bond between two like atoms of a non-metal or metalloid to those atoms.", "The remaining notes are on the crystal's structure and ground state.", "Tm is calculated as trivalent, with its 4f electrons held in the core, so their moment and levels are left out. Its PAW file is pslibrary's, regenerated with an added f projector that was set by agreement with VASP.", "Tm's empty 4f level may really lie below the conduction band, and narrow the gap.", "r²SCAN can choose the wrong magnetic order, or give one to a crystal that really has none."], "caution": "The crystal's structure or ground state is in some doubt; see the notes after the results.", "structure": {"cell": {"a": 5.738, "b": 5.754, "c": 9.916, "beta": 125.09}, "sites": [["Sr", "4e", 0.2568, 0.0283, 0.7508], ["Tm", "2a", 0, 0, 0], ["Ru", "2d", 0.5, 0, 0.5], ["O", "4e", 0.1979, 0.0135, 0.2642], ["O", "4e", 0.2677, 0.7055, 0.0346], ["O", "4e", 0.3321, 0.2313, 0.0355]], "relaxed_in": "r²SCAN", "starting_structure": "a calculated one from the Materials Project"}, "values": {"mean_charges_e": {"Sr": 1.62, "Tm": 2.15, "Ru": 2.15, "O": -1.26}, "mean_basin_volumes_Å3": {"Sr": 16.3, "Tm": 11.7, "Ru": 9.7, "O": 13.3}}, "ground_state": {"method": "r²SCAN", "program": "our DFT code", "energy_above_hull_meV_per_atom": 0, "magnetic_order_without_4f_moments": "antiferromagnetic"}, "notes_on_the_results": {"notes": ["The remaining notes are on the crystal's structure and ground state.", "Without a U, the gap in r²SCAN of a compound with moments on an open d shell can be several times too narrow.", "The ground state leaves out spin–orbit coupling, which is strong on Ru, and can change or remove the moments, and with them the order and any gap."]}, "run_times": {"this_property": ["Our DFT code, r²SCAN single point with Bader charges (20 atoms, 150 k-points, spin-polarised): 43 s on 16 vCPUs (AMD EPYC)."]}}